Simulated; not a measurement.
{"material": "amorphous Ti₀.₇Al₀.₃O₁.₃₅N₀.₃₄ on GaN", "family": "amorphous insulators on GaN and silicon carbide", "design": {"channel": "GaN", "host": "Ti", "guest": "Al", "share": 0.3, "nitrogen": 0.2}, "what": "one periodic stack of amorphous Ti₀.₇Al₀.₃O₁.₃₅N₀.₃₄ and GaN(0001), with two interfaces", "formula": "Al13Ga120Ti31H18N137O65", "method": "Quenched from the melt with the learned potential PET-MAD, and partly relaxed in r²SCAN with the channel's inner planes held. The barriers use this stack's line-up, HSE06 edges for the channel, and dielectric-dependent PBE0 edges for the vibrating glass. The channel is two mirrored halves, whose backs are capped with hydrogen and face each other across a gap.", "check_against_measurements": {"summary": "Barriers for holes were compared with 18 photoemission values from three groups, mostly of simple oxides on GaN. A change of insulator within one group's values was 0.63 eV off, against 1.03 eV for predicting no change, but among the metal oxides alone it was hardly better than predicting no change. Barriers for electrons failed the same check (1.6 eV off, no better than no change), and oxynitrides, the interface's own dipole and the other properties are unchecked.", "properties": {"barrier for holes": {"bar": "missed, with an error in a change of 0.63 eV, where 0.5 was allowed and predicting no change gives 1.03", "least_change_taken_as_resolved": "0.65 eV"}}, "failed": {"barrier for electrons": "an error in a change of 1.63 eV, against a bar of 0.50 and 1.60 for predicting no change"}}, "known_limit": "Against 12 measured cases on GaN and SiC, ten of this method's conduction edges were within about 0.8 eV, as often high as low. MgO's was about 3 eV too low, and that of an oxide of Al and Ti 1.5 eV too high. So a change in the barrier for electrons between insulators was no better than predicting none.", "caveats": ["By our own rule, a cell is partly crystallised if its cations' strongest Bragg peak is over half a perfect crystal's. Glassy ones have 0.15 to 0.4 of it, and some lie between.", "The hybrid's gaps of these glasses can miss those of real films by about 2 eV either way. Silica's is 9.9 eV against a measured 8.9 (Afanas'ev and Stesmans, 2000), and MgO's barriers on GaN are 2.3 eV for holes and 0.1 for electrons, against a measured 1.2 and 2.8 (Supardan and colleagues, 2019)."], "why_null": "On GaN, this method put the conduction edge about 3 eV too low for MgO, and 1.5 eV too high for an oxide of Al and Ti, so it gives no barrier for electrons for insulators like those.", "against_photoemission": "This very pair wasn't compared. In the check's TiO₂ on GaN, the insulator's conduction edge over the channel's valence edge is 0.53 eV above one group's measured value, and the barrier for holes is 0.34 eV above one group's measured value. Nitrogen moves the valence edge, and this design may miss by another amount.", "quench_ps": 13.8, "partly_crystallised": false, "strongest_bragg_peak_of_the_cations": 0.3, "barriers_ev": {"electrons": null, "holes": 0.301}, "r2scan_gap_at_one_k_point_ev": 2.055, "largest_force_left_ev_angstrom": 0.126, "structure_from_learned_potential": {"lattice_angstrom": [[9.567, 5.524, 0.0], [-9.567, 5.524, 0.0], [0.0, 0.0, 45.529]], "sites_fractional": [["Ga", 0.0037, 0.5037, 0.6176], ["Ga", 0.1669, 0.8331, 0.6117], ["Ga", 0.9965, 0.9955, 0.6156], ["Ga", 0.1649, 0.3334, 0.6193], ["Ga", 0.3357, 0.668, 0.6154], ["Ga", 0.3317, 0.1701, 0.6133], ["Ga", 0.4994, 0.4989, 0.6156], ["Ga", 0.6619, 0.8302, 0.6133], ["Ga", 0.5029, 0.0007, 0.6185], ["Ga", 0.6653, 0.328, 0.6198], ["Ga", 0.8252, 0.6605, 0.6173], ["Ga", 0.8314, 0.1632, 0.6164], ["N", 0.1673, 0.6643, 0.6012], ["N", 0.3369, 0.0035, 0.6016], ["N", 0.1612, 0.1674, 0.6025], ["N", 0.3296, 0.4969, 0.6029], ["N", 0.4982, 0.836, 0.6011], ["N", 0.5031, 0.333, 0.6018], ["N", 0.6634, 0.6646, 0.6011], ["N", 0.8317, 0.9982, 0.6011], ["N", 0.666, 0.1654, 0.6025], ["N", 0.8331, 0.4958, 0.6039], ["N", 0.9946, 0.8275, 0.6021], ["N", 0.0001, 0.3342, 0.6042], ["Ga", 0.1665, 0.6652, 0.5587], ["Ga", 0.3355, 0.0011, 0.5589], ["Ga", 0.1654, 0.1673, 0.5593], ["Ga", 0.3325, 0.499, 0.5597], ["Ga", 0.4995, 0.8345, 0.5588], ["Ga", 0.5018, 0.3337, 0.5592], ["Ga", 0.6664, 0.6661, 0.5587], ["Ga", 0.8332, 0.0003, 0.5588], ["Ga", 0.6661, 0.1666, 0.5599], ["Ga", 0.833, 0.4986, 0.5603], ["Ga", 0.9982, 0.8322, 0.559], ["Ga", 0.0004, 0.3336, 0.5602], ["N", 0.0, 0.5, 0.5452], ["N", 0.1667, 0.8333, 0.5452], ["N", 0.0, 0.0, 0.5452], ["N", 0.1667, 0.3333, 0.5452], ["N", 0.3333, 0.6667, 0.5452], ["N", 0.3333, 0.1667, 0.5452], ["N", 0.5, 0.5, 0.5452], ["N", 0.6667, 0.8333, 0.5452], ["N", 0.5, 0.0, 0.5452], ["N", 0.6667, 0.3333, 0.5452], ["N", 0.8333, 0.6667, 0.5452], ["N", 0.8333, 0.1667, 0.5452], ["Ga", 0.0, 0.5, 0.5022], ["Ga", 0.1667, 0.8333, 0.5022], ["Ga", 0.0, 0.0, 0.5022], ["Ga", 0.1667, 0.3333, 0.5022], ["Ga", 0.3333, 0.6667, 0.5022], ["Ga", 0.3333, 0.1667, 0.5022], ["Ga", 0.5, 0.5, 0.5022], ["Ga", 0.6667, 0.8333, 0.5022], ["Ga", 0.5, 0.0, 0.5022], ["Ga", 0.6667, 0.3333, 0.5022], ["Ga", 0.8333, 0.6667, 0.5022], ["Ga", 0.8333, 0.1667, 0.5022], ["N", 0.1667, 0.6667, 0.4881], ["N", 0.3333, 1.0, 0.4881], ["N", 0.1667, 0.1667, 0.4881], ["N", 0.3333, 0.5, 0.4881], ["N", 0.5, 0.8333, 0.4881], ["N", 0.5, 0.3333, 0.4881], ["N", 0.6667, 0.6667, 0.4881], ["N", 0.8333, 1.0, 0.4881], ["N", 0.6667, 0.1667, 0.4881], ["N", 0.8333, 0.5, 0.4881], ["N", 0.0, 0.8333, 0.4881], ["N", 1.0, 0.3333, 0.4881], ["Ga", 0.1667, 0.6667, 0.4451], ["Ga", 0.3333, 1.0, 0.4451], ["Ga", 0.1667, 0.1667, 0.4451], ["Ga", 0.3333, 0.5, 0.4451], ["Ga", 0.5, 0.8333, 0.4451], ["Ga", 0.5, 0.3333, 0.4451], ["Ga", 0.6667, 0.6667, 0.4451], ["Ga", 0.8333, 1.0, 0.4451], ["Ga", 0.6667, 0.1667, 0.4451], ["Ga", 0.8333, 0.5, 0.4451], ["Ga", 0.0, 0.8333, 0.4451], ["Ga", 1.0, 0.3333, 0.4451], ["N", 0.0, 0.5, 0.4311], ["N", 0.1667, 0.8333, 0.4311], ["N", 0.0, 0.0, 0.4311], ["N", 0.1667, 0.3333, 0.4311], ["N", 0.3333, 0.6667, 0.4311], ["N", 0.3333, 0.1667, 0.4311], ["N", 0.5, 0.5, 0.4311], ["N", 0.6667, 0.8333, 0.4311], ["N", 0.5, 0.0, 0.4311], ["N", 0.6667, 0.3333, 0.4311], ["N", 0.8333, 0.6667, 0.4311], ["N", 0.8333, 0.1667, 0.4311], ["Ga", 0.0, 0.5, 0.3881], ["Ga", 0.1667, 0.8333, 0.3881], ["Ga", 0.0, 0.0, 0.3881], ["Ga", 0.1667, 0.3333, 0.3881], ["Ga", 0.3333, 0.6667, 0.3881], ["Ga", 0.3333, 0.1667, 0.3881], ["Ga", 0.5, 0.5, 0.3881], ["Ga", 0.6667, 0.8333, 0.3881], ["Ga", 0.5, 0.0, 0.3881], ["Ga", 0.6667, 0.3333, 0.3881], ["Ga", 0.8333, 0.6667, 0.3881], ["Ga", 0.8333, 0.1667, 0.3881], ["N", 0.1667, 0.6667, 0.374], ["N", 0.3333, 1.0, 0.374], ["N", 0.1667, 0.1667, 0.374], ["N", 0.3333, 0.5, 0.374], ["N", 0.5, 0.8333, 0.374], ["N", 0.5, 0.3333, 0.374], ["N", 0.6667, 0.6667, 0.374], ["N", 0.8333, 1.0, 0.374], ["N", 0.6667, 0.1667, 0.374], ["N", 0.8333, 0.5, 0.374], ["N", 0.0, 0.8333, 0.374], ["N", 1.0, 0.3333, 0.374], ["H", 0.3333, 1.0, 0.3516], ["H", 0.1667, 0.1667, 0.3516], ["H", 0.3333, 0.5, 0.3516], ["H", 0.5, 0.8333, 0.3516], ["H", 0.6667, 0.6667, 0.3516], ["H", 0.6667, 0.1667, 0.3516], ["H", 0.8333, 0.5, 0.3516], ["H", 0.0, 0.8333, 0.3516], ["H", 1.0, 0.3333, 0.3516], ["Ga", 0.9967, 0.5001, 0.9986], ["Ga", 0.1697, 0.8332, 0.0016], ["Ga", 0.0063, 0.002, 0.0002], ["Ga", 0.1663, 0.3323, 0.0011], ["Ga", 0.3316, 0.6664, 0.0003], ["Ga", 0.3378, 0.1709, 0.9997], ["Ga", 0.5026, 0.5041, 0.0007], ["Ga", 0.671, 0.8372, 0.0032], ["Ga", 0.5015, 0.9971, 0.9984], ["Ga", 0.6651, 0.339, 0.9989], ["Ga", 0.8377, 0.6696, 0.0019], ["Ga", 0.8359, 0.1732, 0.0009], ["N", 0.1629, 0.6633, 0.0143], ["N", 0.3376, 0.0029, 0.013], ["N", 0.1705, 0.1678, 0.0147], ["N", 0.3332, 0.5001, 0.0136], ["N", 0.5003, 0.8316, 0.0151], ["N", 0.5004, 0.3369, 0.0146], ["N", 0.6699, 0.669, 0.0149], ["N", 0.8406, 0.007, 0.0142], ["N", 0.6649, 0.1696, 0.013], ["N", 0.8332, 0.4999, 0.0145], ["N", 0.0039, 0.8362, 0.0152], ["N", 0.002, 0.3379, 0.014], ["Ga", 0.1655, 0.6654, 0.057], ["Ga", 0.3345, 0.0009, 0.0565], ["Ga", 0.1675, 0.1666, 0.0572], ["Ga", 0.3335, 0.5002, 0.0569], ["Ga", 0.4995, 0.8332, 0.0574], ["Ga", 0.5003, 0.3337, 0.0571], ["Ga", 0.667, 0.6665, 0.0576], ["Ga", 0.8352, 0.0015, 0.0572], ["Ga", 0.6658, 0.1671, 0.0563], ["Ga", 0.8334, 0.4994, 0.057], ["Ga", 0.0006, 0.8339, 0.0575], ["Ga", 0.0004, 0.3345, 0.057], ["N", 0.0, 0.5, 0.0711], ["N", 0.1667, 0.8333, 0.0711], ["N", 0.0, 0.0, 0.0711], ["N", 0.1667, 0.3333, 0.0711], ["N", 0.3333, 0.6667, 0.0711], ["N", 0.3333, 0.1667, 0.0711], ["N", 0.5, 0.5, 0.0711], ["N", 0.6667, 0.8333, 0.0711], ["N", 0.5, 0.0, 0.0711], ["N", 0.6667, 0.3333, 0.0711], ["N", 0.8333, 0.6667, 0.0711], ["N", 0.8333, 0.1667, 0.0711], ["Ga", 0.0, 0.5, 0.1141], ["Ga", 0.1667, 0.8333, 0.1141], ["Ga", 0.0, 0.0, 0.1141], ["Ga", 0.1667, 0.3333, 0.1141], ["Ga", 0.3333, 0.6667, 0.1141], ["Ga", 0.3333, 0.1667, 0.1141], ["Ga", 0.5, 0.5, 0.1141], ["Ga", 0.6667, 0.8333, 0.1141], ["Ga", 0.5, 0.0, 0.1141], ["Ga", 0.6667, 0.3333, 0.1141], ["Ga", 0.8333, 0.6667, 0.1141], ["Ga", 0.8333, 0.1667, 0.1141], ["N", 0.1667, 0.6667, 0.1281], ["N", 0.3333, 1.0, 0.1281], ["N", 0.1667, 0.1667, 0.1281], ["N", 0.3333, 0.5, 0.1281], ["N", 0.5, 0.8333, 0.1281], ["N", 0.5, 0.3333, 0.1281], ["N", 0.6667, 0.6667, 0.1281], ["N", 0.8333, 1.0, 0.1281], ["N", 0.6667, 0.1667, 0.1281], ["N", 0.8333, 0.5, 0.1281], ["N", 0.0, 0.8333, 0.1281], ["N", 1.0, 0.3333, 0.1281], ["Ga", 0.1667, 0.6667, 0.1711], ["Ga", 0.3333, 1.0, 0.1711], ["Ga", 0.1667, 0.1667, 0.1711], ["Ga", 0.3333, 0.5, 0.1711], ["Ga", 0.5, 0.8333, 0.1711], ["Ga", 0.5, 0.3333, 0.1711], ["Ga", 0.6667, 0.6667, 0.1711], ["Ga", 0.8333, 1.0, 0.1711], ["Ga", 0.6667, 0.1667, 0.1711], ["Ga", 0.8333, 0.5, 0.1711], ["Ga", 0.0, 0.8333, 0.1711], ["Ga", 1.0, 0.3333, 0.1711], ["N", 0.0, 0.5, 0.1852], ["N", 0.1667, 0.8333, 0.1852], ["N", 0.0, 0.0, 0.1852], ["N", 0.1667, 0.3333, 0.1852], ["N", 0.3333, 0.6667, 0.1852], ["N", 0.3333, 0.1667, 0.1852], ["N", 0.5, 0.5, 0.1852], ["N", 0.6667, 0.8333, 0.1852], ["N", 0.5, 0.0, 0.1852], ["N", 0.6667, 0.3333, 0.1852], ["N", 0.8333, 0.6667, 0.1852], ["N", 0.8333, 0.1667, 0.1852], ["Ga", 0.0, 0.5, 0.2282], ["Ga", 0.1667, 0.8333, 0.2282], ["Ga", 0.0, 0.0, 0.2282], ["Ga", 0.1667, 0.3333, 0.2282], ["Ga", 0.3333, 0.6667, 0.2282], ["Ga", 0.3333, 0.1667, 0.2282], ["Ga", 0.5, 0.5, 0.2282], ["Ga", 0.6667, 0.8333, 0.2282], ["Ga", 0.5, 0.0, 0.2282], ["Ga", 0.6667, 0.3333, 0.2282], ["Ga", 0.8333, 0.6667, 0.2282], ["Ga", 0.8333, 0.1667, 0.2282], ["N", 0.1667, 0.6667, 0.2422], ["N", 0.3333, 1.0, 0.2422], ["N", 0.1667, 0.1667, 0.2422], ["N", 0.3333, 0.5, 0.2422], ["N", 0.5, 0.8333, 0.2422], ["N", 0.5, 0.3333, 0.2422], ["N", 0.6667, 0.6667, 0.2422], ["N", 0.8333, 1.0, 0.2422], ["N", 0.6667, 0.1667, 0.2422], ["N", 0.8333, 0.5, 0.2422], ["N", 0.0, 0.8333, 0.2422], ["N", 1.0, 0.3333, 0.2422], ["H", 0.3333, 1.0, 0.2646], ["H", 0.1667, 0.1667, 0.2646], ["H", 0.3333, 0.5, 0.2646], ["H", 0.5, 0.8333, 0.2646], ["H", 0.6667, 0.6667, 0.2646], ["H", 0.6667, 0.1667, 0.2646], ["H", 0.8333, 0.5, 0.2646], ["H", 0.0, 0.8333, 0.2646], ["H", 1.0, 0.3333, 0.2646], ["Ti", 0.2872, 0.6395, 0.7332], ["O", 0.5121, 0.7391, 0.9203], ["Ti", 0.6302, 0.6954, 0.937], ["O", 0.7769, 0.5494, 0.8599], ["Al", 0.1312, 0.7058, 0.6774], ["N", 0.3077, 0.372, 0.8086], ["O", 0.1542, 0.4929, 0.7137], ["Al", 0.7615, 0.9798, 0.8326], ["O", 0.6557, 0.3835, 0.9598], ["O", 0.1561, 0.7603, 0.8657], ["O", 0.0178, 0.6156, 0.8131], ["O", 0.6846, 0.671, 0.7506], ["Ti", 0.0442, 0.8401, 0.9409], ["Ti", 0.8661, 0.9878, 0.8958], ["Ti", 0.6728, 0.8199, 0.7283], ["Ti", 0.7215, 0.5133, 0.7516], ["Ti", 0.0098, 0.9313, 0.8324], ["O", 0.5027, 0.3519, 0.8377], ["Al", 0.8386, 0.5425, 0.8235], ["O", 0.0332, 0.1244, 0.909], ["O", 0.0217, 0.1038, 0.7618], ["O", 0.521, 0.1171, 0.7991], ["Ti", 0.6305, 0.3224, 0.8654], ["O", 0.3147, 0.1217, 0.7809], ["O", 0.7002, 0.8565, 0.9626], ["O", 0.7471, 0.5918, 0.7984], ["O", 0.1966, 0.8426, 0.6513], ["Ti", 0.183, 0.1951, 0.9383], ["O", 0.9498, 0.6682, 0.9138], ["N", 0.831, 0.8446, 0.7047], ["O", 0.8647, 0.6801, 0.9619], ["O", 0.0318, 0.3485, 0.8367], ["Al", 0.2499, 0.2403, 0.6805], ["O", 0.1697, 0.8213, 0.9606], ["Ti", 0.0494, 0.2673, 0.8704], ["O", 0.4503, 0.054, 0.7396], ["N", 0.5927, 0.8822, 0.8503], ["O", 0.7944, 0.3782, 0.9123], ["Ti", 0.3341, 0.0002, 0.8123], ["O", 0.1143, 0.114, 0.8198], ["Al", 0.8274, 0.6808, 0.6899], ["N", 0.2233, 0.7495, 0.7588], ["O", 0.7764, 0.364, 0.8271], ["Al", 0.5865, 0.9922, 0.8797], ["O", 0.278, 0.5446, 0.7688], ["O", 0.7924, 0.1174, 0.8086], ["N", 0.5389, 0.66, 0.8076], ["O", 0.2241, 0.2934, 0.8673], ["O", 0.5178, 0.534, 0.96], ["O", 0.1318, 0.288, 0.9616], ["Ti", 0.2793, 0.9047, 0.731], ["Ti", 0.8066, 0.9643, 0.6725], ["O", 0.3292, 0.3422, 0.9194], ["Ti", 0.2908, 0.2373, 0.8382], ["O", 0.1664, 0.9525, 0.9108], ["O", 0.719, 0.9077, 0.7641], ["N", 0.6492, 0.299, 0.6622], ["Al", 0.8824, 0.301, 0.814], ["Ti", 0.7095, 0.7489, 0.7893], ["N", 0.3019, 0.0602, 0.8483], ["O", 0.792, 0.1625, 0.7422], ["N", 0.1095, 0.8824, 0.8042], ["O", 0.5323, 0.3862, 0.7721], ["Ti", 0.5013, 0.466, 0.8055], ["Al", 0.0562, 0.3993, 0.6823], ["Ti", 0.1884, 0.4444, 0.7997], ["O", 0.1585, 0.3288, 0.6626], ["O", 0.65, 0.8337, 0.6542], ["Ti", 0.5115, 0.1975, 0.7662], ["O", 0.3512, 0.2082, 0.9592], ["Ti", 0.8854, 0.3661, 0.7431], ["N", 0.9802, 0.3403, 0.7783], ["Al", 0.8125, 0.5182, 0.9399], ["Al", 0.3266, 0.0069, 0.6663], ["O", 0.4111, 0.9151, 0.897], ["Ti", 0.3972, 0.8088, 0.9357], ["Ti", 0.4935, 0.3657, 0.933], ["O", 0.0497, 0.996, 0.9601], ["O", 0.4825, 0.4658, 0.6548], ["Ti", 0.0459, 0.9427, 0.708], ["N", 0.0903, 0.8949, 0.7465], ["N", 0.4935, 0.0017, 0.6624], ["O", 0.9605, 0.9681, 0.6554], ["O", 0.3003, 0.1464, 0.6537], ["N", 0.7331, 0.0364, 0.907], ["O", 0.9344, 0.8537, 0.8697], ["N", 0.5132, 0.9588, 0.9582], ["Ti", 0.1248, 0.0305, 0.7765], ["O", 0.901, 0.0817, 0.859], ["O", 0.8007, 0.8131, 0.9146], ["Ti", 0.0581, 0.7266, 0.7717], ["O", 0.3058, 0.6682, 0.9607], ["O", 0.2384, 0.9904, 0.6994], ["O", 0.477, 0.7113, 0.7188], ["O", 0.7032, 0.5261, 0.7095], ["O", 0.3661, 0.6904, 0.6553], ["O", 0.4104, 0.3088, 0.7005], ["Ti", 0.5693, 0.4078, 0.6795], ["Ti", 0.2618, 0.9307, 0.8807], ["N", 0.9084, 0.5592, 0.7535], ["O", 0.616, 0.1583, 0.8664], ["O", 0.1062, 0.124, 0.7031], ["O", 0.8206, 0.1693, 0.9598], ["O", 0.9449, 0.4673, 0.958], ["N", 0.2923, 0.7814, 0.7026], ["O", 0.6926, 0.321, 0.7493], ["O", 0.8913, 0.3365, 0.7017], ["O", 0.6737, 0.5572, 0.9173], ["O", 0.0272, 0.3594, 0.9007], ["Al", 0.4529, 0.7494, 0.8271], ["O", 0.529, 0.3022, 0.8982], ["Ti", 0.8692, 0.1191, 0.7701], ["Ti", 0.8317, 0.6829, 0.8895], ["Ti", 0.8988, 0.3231, 0.9298], ["O", 0.3475, 0.8417, 0.8201], ["O", 0.6655, 0.9594, 0.7021], ["Ti", 0.6969, 0.1715, 0.6799], ["Ti", 0.4691, 0.8233, 0.6808], ["Al", 0.6898, 0.0041, 0.9458], ["O", 0.0579, 0.5356, 0.6592], ["Al", 0.1787, 0.6966, 0.8322], ["N", 0.8182, 0.1432, 0.6581], ["N", 0.8451, 0.888, 0.8141], ["O", 0.2668, 0.5979, 0.8288], ["O", 0.0058, 0.7397, 0.6941], ["O", 0.7725, 0.6152, 0.6554]]}, "structure_after_r2scan": {"lattice_angstrom": [[9.567, 5.524, 0.0], [-9.567, 5.524, 0.0], [0.0, 0.0, 45.529]], "sites_fractional": [["Ga", 0.0055, 0.5043, 0.6176], ["Ga", 0.1682, 0.8331, 0.6119], ["Ga", 0.9972, 0.9958, 0.6156], ["Ga", 0.1664, 0.3334, 0.619], ["Ga", 0.3375, 0.6685, 0.6154], ["Ga", 0.3326, 0.1698, 0.6133], ["Ga", 0.5003, 0.4983, 0.6156], ["Ga", 0.6634, 0.8303, 0.6132], ["Ga", 0.5036, 0.0004, 0.6186], ["Ga", 0.6666, 0.3283, 0.6196], ["Ga", 0.826, 0.6605, 0.6173], ["Ga", 0.8319, 0.1634, 0.6163], ["N", 0.1689, 0.6648, 0.6012], ["N", 0.3377, 0.0034, 0.6015], ["N", 0.1625, 0.1675, 0.6024], ["N", 0.331, 0.4972, 0.6029], ["N", 0.4997, 0.8364, 0.6011], ["N", 0.504, 0.3327, 0.6017], ["N", 0.664, 0.6643, 0.6011], ["N", 0.8327, 0.9985, 0.601], ["N", 0.6666, 0.1653, 0.6025], ["N", 0.8347, 0.4963, 0.6039], ["N", 0.9959, 0.8277, 0.6022], ["N", 0.0013, 0.3345, 0.6042], ["Ga", 0.1667, 0.6653, 0.5587], ["Ga", 0.3357, 0.0012, 0.5589], ["Ga", 0.1656, 0.1673, 0.5593], ["Ga", 0.3327, 0.4991, 0.5597], ["Ga", 0.4997, 0.8347, 0.5589], ["Ga", 0.5019, 0.3337, 0.5593], ["Ga", 0.6664, 0.6661, 0.5588], ["Ga", 0.8333, 0.0004, 0.5588], ["Ga", 0.666, 0.1666, 0.5599], ["Ga", 0.8332, 0.4988, 0.5604], ["Ga", 0.9982, 0.8322, 0.5592], ["Ga", 0.0005, 0.3337, 0.5603], ["N", 0.0, 0.5, 0.5452], ["N", 0.1667, 0.8333, 0.5452], ["N", 0.0, 0.0, 0.5452], ["N", 0.1667, 0.3333, 0.5452], ["N", 0.3333, 0.6667, 0.5452], ["N", 0.3333, 0.1667, 0.5452], ["N", 0.5, 0.5, 0.5452], ["N", 0.6667, 0.8333, 0.5452], ["N", 0.5, 0.0, 0.5452], ["N", 0.6667, 0.3333, 0.5452], ["N", 0.8333, 0.6667, 0.5452], ["N", 0.8333, 0.1667, 0.5452], ["Ga", 0.0, 0.5, 0.5022], ["Ga", 0.1667, 0.8333, 0.5022], ["Ga", 0.0, 0.0, 0.5022], ["Ga", 0.1667, 0.3333, 0.5022], ["Ga", 0.3333, 0.6667, 0.5022], ["Ga", 0.3333, 0.1667, 0.5022], ["Ga", 0.5, 0.5, 0.5022], ["Ga", 0.6667, 0.8333, 0.5022], ["Ga", 0.5, 0.0, 0.5022], ["Ga", 0.6667, 0.3333, 0.5022], ["Ga", 0.8333, 0.6667, 0.5022], ["Ga", 0.8333, 0.1667, 0.5022], ["N", 0.1667, 0.6667, 0.4881], ["N", 0.3333, 1.0, 0.4881], ["N", 0.1667, 0.1667, 0.4881], ["N", 0.3333, 0.5, 0.4881], ["N", 0.5, 0.8333, 0.4881], ["N", 0.5, 0.3333, 0.4881], ["N", 0.6667, 0.6667, 0.4881], ["N", 0.8333, 1.0, 0.4881], ["N", 0.6667, 0.1667, 0.4881], ["N", 0.8333, 0.5, 0.4881], ["N", 0.0, 0.8333, 0.4881], ["N", 1.0, 0.3333, 0.4881], ["Ga", 0.1667, 0.6667, 0.4451], ["Ga", 0.3333, 1.0, 0.4451], ["Ga", 0.1667, 0.1667, 0.4451], ["Ga", 0.3333, 0.5, 0.4451], ["Ga", 0.5, 0.8333, 0.4451], ["Ga", 0.5, 0.3333, 0.4451], ["Ga", 0.6667, 0.6667, 0.4451], ["Ga", 0.8333, 1.0, 0.4451], ["Ga", 0.6667, 0.1667, 0.4451], ["Ga", 0.8333, 0.5, 0.4451], ["Ga", 0.0, 0.8333, 0.4451], ["Ga", 1.0, 0.3333, 0.4451], ["N", 0.0, 0.5, 0.4311], ["N", 0.1667, 0.8333, 0.4311], ["N", 0.0, 0.0, 0.4311], ["N", 0.1667, 0.3333, 0.4311], ["N", 0.3333, 0.6667, 0.4311], ["N", 0.3333, 0.1667, 0.4311], ["N", 0.5, 0.5, 0.4311], ["N", 0.6667, 0.8333, 0.4311], ["N", 0.5, 0.0, 0.4311], ["N", 0.6667, 0.3333, 0.4311], ["N", 0.8333, 0.6667, 0.4311], ["N", 0.8333, 0.1667, 0.4311], ["Ga", 0.0, 0.5, 0.3881], ["Ga", 0.1667, 0.8333, 0.3881], ["Ga", 0.0, 0.0, 0.3881], ["Ga", 0.1667, 0.3333, 0.3881], ["Ga", 0.3333, 0.6667, 0.3881], ["Ga", 0.3333, 0.1667, 0.3881], ["Ga", 0.5, 0.5, 0.3881], ["Ga", 0.6667, 0.8333, 0.3881], ["Ga", 0.5, 0.0, 0.3881], ["Ga", 0.6667, 0.3333, 0.3881], ["Ga", 0.8333, 0.6667, 0.3881], ["Ga", 0.8333, 0.1667, 0.3881], ["N", 0.1667, 0.6667, 0.374], ["N", 0.3333, 1.0, 0.374], ["N", 0.1667, 0.1667, 0.374], ["N", 0.3333, 0.5, 0.374], ["N", 0.5, 0.8333, 0.374], ["N", 0.5, 0.3333, 0.374], ["N", 0.6667, 0.6667, 0.374], ["N", 0.8333, 1.0, 0.374], ["N", 0.6667, 0.1667, 0.374], ["N", 0.8333, 0.5, 0.374], ["N", 0.0, 0.8333, 0.374], ["N", 1.0, 0.3333, 0.374], ["H", 0.3333, 1.0, 0.3516], ["H", 0.1667, 0.1667, 0.3516], ["H", 0.3333, 0.5, 0.3516], ["H", 0.5, 0.8333, 0.3516], ["H", 0.6667, 0.6667, 0.3516], ["H", 0.6667, 0.1667, 0.3516], ["H", 0.8333, 0.5, 0.3516], ["H", 0.0, 0.8333, 0.3516], ["H", 1.0, 0.3333, 0.3516], ["Ga", 0.9962, 0.5006, 0.9991], ["Ga", 0.1676, 0.8323, 0.0014], ["Ga", 0.0049, 0.0013, 0.9999], ["Ga", 0.165, 0.3318, 0.0009], ["Ga", 0.3301, 0.6659, 0.0001], ["Ga", 0.3362, 0.17, 0.9993], ["Ga", 0.5012, 0.5034, 0.0005], ["Ga", 0.6701, 0.8364, 0.0028], ["Ga", 0.5005, 0.9953, 0.9976], ["Ga", 0.6637, 0.3383, 0.9988], ["Ga", 0.8358, 0.6689, 0.0018], ["Ga", 0.8348, 0.1724, 0.0006], ["N", 0.1627, 0.6637, 0.0144], ["N", 0.3368, 0.0019, 0.0127], ["N", 0.1693, 0.1672, 0.0145], ["N", 0.332, 0.4997, 0.0135], ["N", 0.4993, 0.8306, 0.0148], ["N", 0.4989, 0.3362, 0.0144], ["N", 0.6685, 0.6685, 0.0149], ["N", 0.8395, 0.0066, 0.014], ["N", 0.6639, 0.1688, 0.0127], ["N", 0.8319, 0.4998, 0.0146], ["N", 0.0023, 0.8356, 0.0151], ["N", 0.0005, 0.3371, 0.0139], ["Ga", 0.1656, 0.6656, 0.0571], ["Ga", 0.3346, 0.0009, 0.0563], ["Ga", 0.1673, 0.1665, 0.057], ["Ga", 0.3333, 0.5001, 0.0567], ["Ga", 0.4993, 0.8331, 0.0572], ["Ga", 0.5, 0.3336, 0.0569], ["Ga", 0.6668, 0.6665, 0.0575], ["Ga", 0.8351, 0.0015, 0.0571], ["Ga", 0.6655, 0.167, 0.0561], ["Ga", 0.8331, 0.4995, 0.057], ["Ga", 0.0003, 0.8339, 0.0574], ["Ga", 0.0001, 0.3343, 0.0569], ["N", 0.0, 0.5, 0.0711], ["N", 0.1667, 0.8333, 0.0711], ["N", 0.0, 0.0, 0.0711], ["N", 0.1667, 0.3333, 0.0711], ["N", 0.3333, 0.6667, 0.0711], ["N", 0.3333, 0.1667, 0.0711], ["N", 0.5, 0.5, 0.0711], ["N", 0.6667, 0.8333, 0.0711], ["N", 0.5, 0.0, 0.0711], ["N", 0.6667, 0.3333, 0.0711], ["N", 0.8333, 0.6667, 0.0711], ["N", 0.8333, 0.1667, 0.0711], ["Ga", 0.0, 0.5, 0.1141], ["Ga", 0.1667, 0.8333, 0.1141], ["Ga", 0.0, 0.0, 0.1141], ["Ga", 0.1667, 0.3333, 0.1141], ["Ga", 0.3333, 0.6667, 0.1141], ["Ga", 0.3333, 0.1667, 0.1141], ["Ga", 0.5, 0.5, 0.1141], ["Ga", 0.6667, 0.8333, 0.1141], ["Ga", 0.5, 0.0, 0.1141], ["Ga", 0.6667, 0.3333, 0.1141], ["Ga", 0.8333, 0.6667, 0.1141], ["Ga", 0.8333, 0.1667, 0.1141], ["N", 0.1667, 0.6667, 0.1281], ["N", 0.3333, 1.0, 0.1281], ["N", 0.1667, 0.1667, 0.1281], ["N", 0.3333, 0.5, 0.1281], ["N", 0.5, 0.8333, 0.1281], ["N", 0.5, 0.3333, 0.1281], ["N", 0.6667, 0.6667, 0.1281], ["N", 0.8333, 1.0, 0.1281], ["N", 0.6667, 0.1667, 0.1281], ["N", 0.8333, 0.5, 0.1281], ["N", 0.0, 0.8333, 0.1281], ["N", 1.0, 0.3333, 0.1281], ["Ga", 0.1667, 0.6667, 0.1711], ["Ga", 0.3333, 1.0, 0.1711], ["Ga", 0.1667, 0.1667, 0.1711], ["Ga", 0.3333, 0.5, 0.1711], ["Ga", 0.5, 0.8333, 0.1711], ["Ga", 0.5, 0.3333, 0.1711], ["Ga", 0.6667, 0.6667, 0.1711], ["Ga", 0.8333, 1.0, 0.1711], ["Ga", 0.6667, 0.1667, 0.1711], ["Ga", 0.8333, 0.5, 0.1711], ["Ga", 0.0, 0.8333, 0.1711], ["Ga", 1.0, 0.3333, 0.1711], ["N", 0.0, 0.5, 0.1852], ["N", 0.1667, 0.8333, 0.1852], ["N", 0.0, 0.0, 0.1852], ["N", 0.1667, 0.3333, 0.1852], ["N", 0.3333, 0.6667, 0.1852], ["N", 0.3333, 0.1667, 0.1852], ["N", 0.5, 0.5, 0.1852], ["N", 0.6667, 0.8333, 0.1852], ["N", 0.5, 0.0, 0.1852], ["N", 0.6667, 0.3333, 0.1852], ["N", 0.8333, 0.6667, 0.1852], ["N", 0.8333, 0.1667, 0.1852], ["Ga", 0.0, 0.5, 0.2282], ["Ga", 0.1667, 0.8333, 0.2282], ["Ga", 0.0, 0.0, 0.2282], ["Ga", 0.1667, 0.3333, 0.2282], ["Ga", 0.3333, 0.6667, 0.2282], ["Ga", 0.3333, 0.1667, 0.2282], ["Ga", 0.5, 0.5, 0.2282], ["Ga", 0.6667, 0.8333, 0.2282], ["Ga", 0.5, 0.0, 0.2282], ["Ga", 0.6667, 0.3333, 0.2282], ["Ga", 0.8333, 0.6667, 0.2282], ["Ga", 0.8333, 0.1667, 0.2282], ["N", 0.1667, 0.6667, 0.2422], ["N", 0.3333, 1.0, 0.2422], ["N", 0.1667, 0.1667, 0.2422], ["N", 0.3333, 0.5, 0.2422], ["N", 0.5, 0.8333, 0.2422], ["N", 0.5, 0.3333, 0.2422], ["N", 0.6667, 0.6667, 0.2422], ["N", 0.8333, 1.0, 0.2422], ["N", 0.6667, 0.1667, 0.2422], ["N", 0.8333, 0.5, 0.2422], ["N", 0.0, 0.8333, 0.2422], ["N", 1.0, 0.3333, 0.2422], ["H", 0.3333, 1.0, 0.2646], ["H", 0.1667, 0.1667, 0.2646], ["H", 0.3333, 0.5, 0.2646], ["H", 0.5, 0.8333, 0.2646], ["H", 0.6667, 0.6667, 0.2646], ["H", 0.6667, 0.1667, 0.2646], ["H", 0.8333, 0.5, 0.2646], ["H", 0.0, 0.8333, 0.2646], ["H", 1.0, 0.3333, 0.2646], ["Ti", 0.2895, 0.6361, 0.7331], ["O", 0.5128, 0.7341, 0.9206], ["Ti", 0.6335, 0.6929, 0.9374], ["O", 0.772, 0.5406, 0.8597], ["Al", 0.1327, 0.7056, 0.6775], ["N", 0.3024, 0.3637, 0.8076], ["O", 0.1643, 0.4918, 0.7124], ["Al", 0.7585, 0.9755, 0.8328], ["O", 0.6529, 0.3806, 0.9597], ["O", 0.1515, 0.7532, 0.8654], ["O", 0.0145, 0.6107, 0.8131], ["O", 0.6852, 0.669, 0.7503], ["Ti", 0.0374, 0.8381, 0.9406], ["Ti", 0.8645, 0.9838, 0.896], ["Ti", 0.6734, 0.8189, 0.7286], ["Ti", 0.7193, 0.5092, 0.7516], ["Ti", 0.005, 0.9245, 0.8318], ["O", 0.4962, 0.344, 0.8371], ["Al", 0.8352, 0.5371, 0.8233], ["O", 0.032, 0.1228, 0.9091], ["O", 0.0172, 0.0965, 0.7616], ["O", 0.518, 0.1111, 0.7994], ["Ti", 0.6237, 0.3157, 0.8641], ["O", 0.3138, 0.1169, 0.7803], ["O", 0.702, 0.8568, 0.9623], ["O", 0.7456, 0.588, 0.7981], ["O", 0.1994, 0.8425, 0.6515], ["Ti", 0.1819, 0.1969, 0.9384], ["O", 0.9463, 0.6626, 0.914], ["N", 0.832, 0.8443, 0.7046], ["O", 0.8537, 0.6778, 0.9616], ["O", 0.0257, 0.344, 0.8373], ["Al", 0.2535, 0.2411, 0.6803], ["O", 0.1595, 0.8172, 0.9609], ["Ti", 0.0459, 0.2635, 0.8709], ["O", 0.4529, 0.0486, 0.7398], ["N", 0.5882, 0.8775, 0.8495], ["O", 0.796, 0.3762, 0.9134], ["Ti", 0.3301, 0.9932, 0.8122], ["O", 0.11, 0.1085, 0.8195], ["Al", 0.828, 0.6797, 0.6898], ["N", 0.22, 0.7436, 0.7583], ["O", 0.7695, 0.3579, 0.826], ["Al", 0.582, 0.9861, 0.8792], ["O", 0.2724, 0.538, 0.7687], ["O", 0.7898, 0.1129, 0.8088], ["N", 0.5341, 0.6523, 0.807], ["O", 0.2195, 0.2879, 0.8671], ["O", 0.5171, 0.5325, 0.96], ["O", 0.1312, 0.292, 0.9612], ["Ti", 0.2799, 0.9022, 0.7312], ["Ti", 0.8072, 0.963, 0.6729], ["O", 0.3282, 0.3402, 0.9191], ["Ti", 0.2844, 0.2305, 0.8379], ["O", 0.1594, 0.9442, 0.9103], ["O", 0.7173, 0.9036, 0.7644], ["N", 0.6514, 0.2986, 0.6619], ["Al", 0.8781, 0.2959, 0.8143], ["Ti", 0.7073, 0.7424, 0.7893], ["N", 0.298, 0.0531, 0.8483], ["O", 0.7919, 0.1583, 0.7419], ["N", 0.1054, 0.8777, 0.8035], ["O", 0.5309, 0.3813, 0.7719], ["Ti", 0.4954, 0.4589, 0.805], ["Al", 0.06, 0.3992, 0.682], ["Ti", 0.1833, 0.4382, 0.7996], ["O", 0.1596, 0.3271, 0.662], ["O", 0.6536, 0.8352, 0.6539], ["Ti", 0.5104, 0.1919, 0.7665], ["O", 0.3469, 0.2044, 0.9588], ["Ti", 0.8813, 0.36, 0.7432], ["N", 0.9766, 0.335, 0.7785], ["Al", 0.8104, 0.5161, 0.9402], ["Al", 0.3284, 0.0068, 0.6666], ["O", 0.4076, 0.9074, 0.8966], ["Ti", 0.3998, 0.8038, 0.9352], ["Ti", 0.4932, 0.3634, 0.9326], ["O", 0.0459, 0.9959, 0.9599], ["O", 0.48, 0.4593, 0.6546], ["Ti", 0.0484, 0.9431, 0.7079], ["N", 0.0899, 0.8911, 0.7461], ["N", 0.4952, 0.0019, 0.6623], ["O", 0.9616, 0.9719, 0.6552], ["O", 0.3013, 0.1452, 0.6537], ["N", 0.7277, 0.0249, 0.9063], ["O", 0.9319, 0.8444, 0.8689], ["N", 0.5134, 0.9565, 0.9574], ["Ti", 0.1236, 0.0268, 0.7762], ["O", 0.899, 0.0763, 0.859], ["O", 0.8038, 0.809, 0.9145], ["Ti", 0.0555, 0.7226, 0.7711], ["O", 0.3025, 0.6669, 0.9604], ["O", 0.2407, 0.9893, 0.6997], ["O", 0.4785, 0.71, 0.7188], ["O", 0.7047, 0.5255, 0.7092], ["O", 0.3704, 0.6936, 0.655], ["O", 0.4135, 0.306, 0.7006], ["Ti", 0.5709, 0.4066, 0.6796], ["Ti", 0.2573, 0.9228, 0.8806], ["N", 0.9054, 0.5545, 0.7533], ["O", 0.6123, 0.153, 0.866], ["O", 0.1102, 0.1248, 0.7029], ["O", 0.8206, 0.169, 0.9593], ["O", 0.9457, 0.4719, 0.9587], ["N", 0.2931, 0.7796, 0.7027], ["O", 0.6899, 0.3165, 0.7481], ["O", 0.897, 0.3373, 0.7019], ["O", 0.6699, 0.5526, 0.9169], ["O", 0.0275, 0.3582, 0.9011], ["Al", 0.4488, 0.7418, 0.8269], ["O", 0.5281, 0.2994, 0.8979], ["Ti", 0.8671, 0.115, 0.7705], ["Ti", 0.8292, 0.6762, 0.8891], ["Ti", 0.9046, 0.3284, 0.931], ["O", 0.3413, 0.8337, 0.8197], ["O", 0.6655, 0.9578, 0.7021], ["Ti", 0.7003, 0.1736, 0.6803], ["Ti", 0.4701, 0.8243, 0.6811], ["Al", 0.6909, 0.0033, 0.9453], ["O", 0.0603, 0.5354, 0.6591], ["Al", 0.1744, 0.6877, 0.8323], ["N", 0.8168, 0.1432, 0.6578], ["N", 0.8408, 0.8834, 0.814], ["O", 0.2638, 0.5907, 0.829], ["O", 0.0063, 0.7398, 0.6935], ["O", 0.7714, 0.6165, 0.6552]]}, "definitions": "The barrier for holes is the channel's valence edge less the insulator's, and that for electrons is the insulator's conduction edge less the channel's. By our own rule, the glass's valence edge passes over one filled level for every 20 anions, which in oxides usually puts it 0.2 to 0.7 eV under the highest, and with nitrogen can put it further. Its conduction edge passes over up to as many empty levels that are spread over fewer than ten atoms.", "run_times": ["r²SCAN and HSE06 on the channel's crystal (4 atoms): 11 s on 16 vCPUs (Intel Xeon).", "melt, quench and vibrations of the glass with PET-MAD, 6 runs (110 atoms): 1,560 to 2,005 s each on 4 vCPUs (AMD EPYC).", "r²SCAN relaxation of the glass in the DFT code, 6 runs (110 atoms): 157 to 852 s each on 16 vCPUs (AMD EPYC).", "levels of the glass in the DFT code, once with HSE06 and twice with dielectric-dependent PBE0, 6 runs (110 atoms): 272 to 704 s each on 16 vCPUs (AMD EPYC, Intel Xeon).", "melt and quench of the insulator on the channel with PET-MAD, 10 runs (294 atoms): 1,050 to 2,943 s each on 16 vCPUs (AMD EPYC).", "r²SCAN relaxation of the stack in the DFT code, 10 runs (384 atoms): 366 to 888 s each on 16 vCPUs (AMD EPYC, Intel Xeon)."]}